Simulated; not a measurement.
{"formula": "LaAgOTe", "space_group": "P4/nmm", "property": "Bader charges", "method": {"name": "r²SCAN, with Bader's analysis of the density", "program": "our DFT code", "known_error": "In our tests on over 100 crystals, our DFT code's and VASP's mean charges of an element differed by 0.01 e in the median, and by about 0.3 e at most, in perchlorates, where our DFT code's match a calculation with all the electrons."}, "notes": ["A Bader charge is not an oxidation state: in a salt it's usually smaller, and in an alloy it also counts how the atoms share the space.", "Our own script averages the atoms' charges, and gives any maximum of the density on a bond between two like atoms of a non-metal or metalloid to those atoms.", "The values leave out spin–orbit coupling.", "The remaining notes are on the crystal's structure and ground state.", "r²SCAN puts Cu's and Ag's filled d levels too high, so such a compound's gap is typically 0.6 to 1.1 eV too narrow, and can close.", "With spin–orbit coupling a gap in r²SCAN is usually too narrow, so it needn't be nearer the real one than the gap without."], "structure": {"origin_choice": 2, "cell": {"a": 4.236, "c": 9.983}, "sites": [["Ag", "2a", 0.75, 0.25, 0], ["La", "2c", 0.25, 0.25, 0.3838], ["O", "2b", 0.75, 0.25, 0.5], ["Te", "2c", 0.25, 0.25, 0.802]], "relaxed_in": "r²SCAN", "starting_structure": "a calculated one, made by putting other elements into a structure from the Materials Project or the Crystallography Open Database and relaxing it with the learned potential PET-OMat"}, "values": {"mean_charges_e": {"Ag": 0.16, "La": 2.03, "O": -1.36, "Te": -0.83}, "mean_basin_volumes_Å3": {"Ag": 20.2, "La": 20.4, "O": 13.8, "Te": 35.2}}, "ground_state": {"method": "r²SCAN", "program": "our DFT code", "energy_above_hull_meV_per_atom": 0, "magnetic_order": "none"}, "run_times": {"this_property": ["Our DFT code, r²SCAN single point with Bader charges (8 atoms, 256 k-points): 14 s on 4 vCPUs (AMD EPYC)."]}}